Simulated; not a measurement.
{"formula": "Y3Cu2Ga7", "space_group": "Cmmm", "property": "Bader charges", "method": {"name": "r²SCAN, with Bader's analysis of the density", "program": "our DFT code", "known_error": "In our tests on over 100 crystals, our DFT code's and VASP's mean charges of an element differed by 0.01 e in the median, and by about 0.3 e at most, in perchlorates, where our DFT code's match a calculation with all the electrons."}, "notes": ["Sites are numbered by element in the order of the structure's list, and are given only where an element's atoms differ by 0.05 e or more.", "A Bader charge is not an oxidation state: in a salt it's usually smaller, and in an alloy it also counts how the atoms share the space.", "Our own script averages the atoms' charges, and gives any maximum of the density on a bond between two like atoms of a non-metal or metalloid to those atoms.", "Electrons between the atoms, as in an electride, count as an atom's unless the density has a maximum there."], "caution": "The crystal's structure or ground state is in some doubt; see the notes after the results.", "values": {"mean_charges_e": {"Y": 1.62, "Cu": -0.69, "Ga": -0.5}, "charges_of_unlike_sites_e": {"Y1": 1.48, "Y2": 1.7, "Ga1": -0.53, "Ga2": -0.88, "Ga3": -0.31, "Ga4": -0.3}, "mean_basin_volumes_Å3": {"Y": 16.0, "Cu": 16.9, "Ga": 20.2}}, "structure": {"cell": {"a": 4.132, "b": 26.047, "c": 4.139}, "sites": [["Y", "2a", 0, 0, 0], ["Y", "4j", 0, 0.3161, 0.5], ["Cu", "4i", 0, 0.1332, 0], ["Ga", "2c", 0.5, 0, 0.5], ["Ga", "4i", 0, 0.2242, 0], ["Ga", "4i", 0, 0.4151, 0], ["Ga", "4j", 0, 0.0849, 0.5]], "relaxed_in": "r²SCAN", "starting_structure": "a calculated one from the Alexandria database"}, "ground_state": {"method": "r²SCAN", "program": "our DFT code", "energy_above_hull_meV_per_atom": 47, "magnetic_order": "none"}, "notes_on_the_results": {"notes": ["The remaining notes are on the crystal's structure and ground state.", "Learned potentials relaxed some other structures of this formula and put them higher, and DFT didn't calculate them, so one may still be lower."]}, "run_times": {"this_property": ["Our DFT code, r²SCAN single point with Bader charges (12 atoms, 384 k-points): 55 s on 16 vCPUs (AMD EPYC)."]}}